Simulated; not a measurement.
{"formula": "PbAl12O19", "space_group": "P6_3/mmc", "property": "band gap under pressure", "method": {"name": "r²SCAN, from cells of slightly less and more volume with the shape and atoms relaxed, at 0 K", "program": "dft", "known_error": "In our tests of r²SCAN on nine mostly stiff crystals without moments, the gap's dE/d ln V was on average 1.0 eV from the measured one and its dE/dP 7 meV per GPa, though a soft crystal's error per GPa can be many times that."}, "notes": ["The slopes leave out spin–orbit coupling, which can change them.", "The remaining notes are on the crystal's structure and ground state.", "The gap in r²SCAN is typically 20 to 30% too narrow, by our tests.", "With spin–orbit coupling a gap in r²SCAN is usually too narrow, so it needn't be nearer the real one than the gap without."], "caution": "Some of these results are doubtful; see the notes after them.", "structure": {"cell": {"a": 5.579, "c": 21.957}, "sites": [["Pb", "2c", "1/3", "2/3", 0.25], ["Al", "2a", 0, 0, 0], ["Al", "2b", 0, 0, 0.25], ["Al", "4f", "1/3", "2/3", 0.5285], ["Al", "4f", "1/3", "2/3", 0.6904], ["Al", "12k", 0.168, 0.336, 0.1085], ["O", "4e", 0, 0, 0.1494], ["O", "4f", "1/3", "2/3", 0.0541], ["O", "6h", 0.8179, 0.6358, 0.25], ["O", "12k", 0.1547, 0.3094, 0.5519], ["O", "12k", 0.4986, 0.9972, 0.1474]], "relaxed_in": "r²SCAN", "starting_structure": "a calculated one from the Materials Cloud three-dimensional crystals database, as copied in the data set Massive Atomic Diversity"}, "values": {"gap_slope_with_pressure_meV_per_GPa": 9.0, "gap_slope_with_log_volume_eV": -1.94, "least_direct_gap_slope_with_log_volume_eV": -2.18, "hydrostatic_bulk_modulus_GPa": 216}, "ground_state": {"method": "r²SCAN", "program": "dft", "energy_above_hull_meV_per_atom": 6, "band_gap_eV": 5.11, "band_gap_with_spin_orbit_eV": 4.46, "magnetic_order": "none"}, "notes_on_the_results": {"notes": ["With 2% less and more volume (steps of 0.02 in ln V), and the shape and atoms relaxed, the pressure changes by +4.51 and −4.12 GPa, which is a bulk modulus of 216 GPa. Each 1% of volume changes a by 0.28% and c by 0.43%.", "The r²SCAN gap changes by +37 meV when squeezed and by −41 meV when stretched, so dE/d ln V is −1.94 eV and dE/dP is 9.0 meV per GPa.", "The least direct gap changes by +42 meV when squeezed and by −45 meV when stretched, so its dE/d ln V is −2.18 eV and its dE/dP is 10.1 meV per GPa.", "Its elastic constants didn't settle whether the structure is mechanically stable, and these results are for it with its symmetry kept.", "The remaining notes are on the crystal's structure and ground state.", "The ground state's band edges weren't searched for again with spin–orbit coupling, so its gap with that may be too wide."]}, "run_times": {"this_property": ["r²SCAN relaxation in a fixed cell, 5 runs (64 atoms, 98 k-points): from 20 s (2 steps) to 41 s (3 steps) on 16 vCPUs (AMD EPYC), summing to 2.8 min.", "r²SCAN single point with band energies, 3 runs (64 atoms): from 14 s to 20 s (both of those: 32 k-points, bands at 21 k-points) on 16 vCPUs (AMD EPYC), summing to 49 s.", "Together these used 58 vCPU-minutes."]}}